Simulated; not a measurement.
{"pair": "Zn–Kr", "atomic_numbers": [30, 36], "series": ["Short-range repulsion between Zn and another atom", "Short-range repulsion between Kr and another atom"], "about": "The energy of two neutral atoms as they're pushed together, over that of the separate atoms in the same method. It sets how an ion scatters and slows in plasma etching, sputtering and implantation. Each value is that of the lowest electronic state found with the nuclei at rest. A real collision can be too fast to stay in that state, and can eject electrons, and in a solid the neighbours change the last few eV.", "method": "All-electron calculations in PySCF, spin-unrestricted, with scalar relativity (spin-free X2C), Gaussian nuclei, density fitting and no spin–orbit coupling. The basis is Dyall's uncontracted all-electron triple-zeta one, to which we added even-tempered diffuse functions, and d and f functions in its gaps. It has no counterpoise correction. Of the functionals, r²SCAN is the main one, and only ωB97M-V has a term for dispersion.", "search": "At each distance r²SCAN searched the spins and the numbers of filled σ, π, δ and φ orbitals, in the like double-zeta basis, with real orbitals and the symmetry C2v. It moved one electron at a time, tried the neighbouring distances' configurations and orbitals, and tried opposite spins on the two atoms. The other methods ranked up to twelve of its configurations within 2 eV of its lowest, in that basis. Its own lowest few and each of theirs were then run in the triple-zeta basis, where each method gives its lowest. They all start from r²SCAN's orbitals, so they can miss a state that it puts higher or lacks, as where Hartree–Fock would part the two spins further, or slide into another of the same symmetry. No solution's stability was tested, so one may be a saddle point, and too high. For each free atom, up to eight within 2 eV were run in every method. A d-block atom was also run from every high-spin filling of its s and d orbitals, and of their hybrids. Under about 100 eV, Hartree–Fock then made a like search of its own for the pair, and gives the lower of its two results. MP2 and CCSD(T) weren't run on that search's states.", "correlated_methods": "CCSD(T) is unrestricted MP2 in the triple-zeta basis, plus the difference between CCSD(T) and MP2 in the double-zeta one, without its highest empty orbitals. For the pair it's the lowest over the configurations that are lowest in r²SCAN, ωB97M-V or MP2. A run with an amplitude over 0.6 has broken down, and isn't counted, for the pair or for an atom. CCSD(T) also needs the same Hartree–Fock determinant in both bases. So under 100 eV it isn't given where a jump in the difference between their MP2 correlation energies suggests otherwise, as at about 0.2% of points. MP2 and CCSD(T) correlate the outer 20 of the 66 electrons, and are given only at distances where a gap still lies between those and the rest. In MP2 tests of four heavy pairs that freeze shallow shells, that raised the repulsion by up to 4% at 20 to 110 eV, and by up to 16% at a few eV.", "formulas": "ZBL, Kr–C and Molière aren't calculations of this pair. They're the general screened Coulomb formulas that simulators of sputtering and implantation use, with the last two on Firsov's screening length, as in SDTrimSP's manual (Mutzke et al., report IPP 2019-02).", "numerical_checks": "A sample of 89 pairs was searched again, about twice as widely. Atoms with open d shells are the hardest to search, and there is one such atom in 39 of those pairs, and two in 14. Of the sample's 1845 distances, the second search was over 0.05 eV lower at 5 (at worst by 0.08 eV, for Mg–La at 2.2 Å, or 4% of its energy of 2.11 eV), and the first at 4 (at worst by 0.12 eV, for Br–Zr at 2 Å, or 7.1% of its energy of -1.67 eV). At 24 test geometries of 12 pairs, a much finer grid, exact integrals on the same density, and dropping fewer nearly dependent functions each moved r²SCAN's repulsion by at most 0.004 eV, and at most 0.7%.", "lab_check": "This sort of pair hasn't been checked against measurements, which we have only for pairs of noble gases. Pairs of noble gases missed our check against 26 curves of 14 pairs, which were fitted to the scattering of fast beams between 1954 and 1974, and mostly come from one review (Leonas, Sov. Phys. Usp. 15, 266 (1973)). At the middles of those curves, from 0.4 to 78 eV, r²SCAN's closest approach is off by a mean 5.4% (the mark was 5%, the signed mean is +3.7% and the worst 13%), CCSD(T)'s by 5.4% and the ZBL formula's by 9.7%. In its changes between pairs, of a mean 0.61 Å, r²SCAN is off by 21% (the mark was a third), with the right sign in 219 of the 222 over 0.1 Å.", "free_atoms_in_r²SCAN": {"Zn": {"spin": 0, "highest_filled_level_eV": -6.22}, "Kr": {"spin": 0, "highest_filled_level_eV": -9.65}}, "energies_eV": [{"distance_Å": 0.25, "r²SCAN": 10950.1, "LDA": 10928.0, "PBE0": 10944.1, "ωB97M-V": 10950.0, "Hartree–Fock": 10953.9, "ZBL": 11118.6, "Kr–C": 10929.2, "Molière": 10957.7}, {"distance_Å": 0.3, "r²SCAN": 7146.3, "LDA": 7129.5, "PBE0": 7141.8, "ωB97M-V": 7146.8, "Hartree–Fock": 7149.4, "ZBL": 7195.3, "Kr–C": 7119.7, "Molière": 7398.5}, {"distance_Å": 0.35, "r²SCAN": 4739.5, "LDA": 4727.1, "PBE0": 4736.4, "ωB97M-V": 4740.4, "Hartree–Fock": 4740.2, "MP2": 4743.2, "CCSD(T)": 4742.5, "ZBL": 4861.4, "Kr–C": 4830.4, "Molière": 5227.3}, {"distance_Å": 0.4, "r²SCAN": 3296.9, "LDA": 3287.0, "PBE0": 3294.9, "ωB97M-V": 3298.2, "Hartree–Fock": 3298.7, "MP2": 3301.1, "CCSD(T)": 3300.5, "ZBL": 3396.9, "Kr–C": 3380.6, "Molière": 3812.9}, {"distance_Å": 0.45, "r²SCAN": 2369.2, "LDA": 2359.6, "PBE0": 2368.4, "ωB97M-V": 2371.2, "Hartree–Fock": 2377.1, "MP2": 2374.4, "CCSD(T)": 2375.0, "ZBL": 2438.7, "Kr–C": 2425.8, "Molière": 2845.8}, {"distance_Å": 0.5, "r²SCAN": 1726.1, "LDA": 1717.7, "PBE0": 1724.7, "ωB97M-V": 1727.4, "Hartree–Fock": 1729.8, "MP2": 1730.9, "CCSD(T)": 1730.5, "ZBL": 1789.8, "Kr–C": 1777.0, "Molière": 2160.2}, {"distance_Å": 0.6, "r²SCAN": 976.4, "LDA": 971.1, "PBE0": 975.7, "ωB97M-V": 977.8, "Hartree–Fock": 978.1, "MP2": 980.3, "CCSD(T)": 979.6, "ZBL": 1015.5, "Kr–C": 1002.5, "Molière": 1290.1}, {"distance_Å": 0.7, "r²SCAN": 557.3, "LDA": 553.0, "PBE0": 557.1, "ωB97M-V": 558.2, "Hartree–Fock": 559.4, "MP2": 558.6, "CCSD(T)": 558.7, "ZBL": 607.1, "Kr–C": 595.7, "Molière": 796.1}, {"distance_Å": 0.8, "r²SCAN": 317.3, "LDA": 314.3, "PBE0": 317.3, "ωB97M-V": 318.2, "Hartree–Fock": 318.3, "MP2": 317.4, "CCSD(T)": 317.6, "ZBL": 377.3, "Kr–C": 368.1, "Molière": 502.4}, {"distance_Å": 0.9, "r²SCAN": 190.2, "LDA": 187.9, "PBE0": 190.4, "ωB97M-V": 191.0, "Hartree–Fock": 191.3, "MP2": 190.1, "CCSD(T)": 190.3, "ZBL": 241.7, "Kr–C": 234.2, "Molière": 322.3}, {"distance_Å": 1.0, "r²SCAN": 119.6, "LDA": 117.7, "PBE0": 119.8, "ωB97M-V": 120.3, "Hartree–Fock": 121.0, "MP2": 119.4, "CCSD(T)": 119.7, "ZBL": 158.6, "Kr–C": 152.4, "Molière": 209.4}, {"distance_Å": 1.1, "r²SCAN": 77.81, "LDA": 76.15, "PBE0": 78.08, "ωB97M-V": 78.46, "Hartree–Fock": 79.48, "MP2": 77.61, "CCSD(T)": 78.03, "ZBL": 106.4, "Kr–C": 100.8, "Molière": 137.4}, {"distance_Å": 1.2, "r²SCAN": 51.74, "LDA": 50.26, "PBE0": 52.02, "ωB97M-V": 52.32, "Hartree–Fock": 53.59, "MP2": 51.57, "CCSD(T)": 52.04, "ZBL": 72.66, "Kr–C": 67.62, "Molière": 90.93}, {"distance_Å": 1.3, "r²SCAN": 34.86, "LDA": 33.54, "PBE0": 35.14, "ωB97M-V": 35.38, "Hartree–Fock": 36.75, "MP2": 34.71, "CCSD(T)": 35.2, "ZBL": 50.48, "Kr–C": 45.82, "Molière": 60.59}, {"distance_Å": 1.4, "r²SCAN": 23.72, "LDA": 22.56, "PBE0": 23.99, "ωB97M-V": 24.17, "Hartree–Fock": 25.52, "MP2": 23.61, "CCSD(T)": 24.07, "ZBL": 35.62, "Kr–C": 31.3, "Molière": 40.62}, {"distance_Å": 1.5, "r²SCAN": 16.31, "LDA": 15.3, "PBE0": 16.55, "ωB97M-V": 16.7, "Hartree–Fock": 17.94, "MP2": 16.25, "CCSD(T)": 16.64, "ZBL": 25.49, "Kr–C": 21.53, "Molière": 27.37}, {"distance_Å": 1.6, "r²SCAN": 11.35, "LDA": 10.48, "PBE0": 11.58, "ωB97M-V": 11.69, "Hartree–Fock": 12.78, "MP2": 11.34, "CCSD(T)": 11.66, "ZBL": 18.48, "Kr–C": 14.89, "Molière": 18.52}, {"distance_Å": 1.8, "r²SCAN": 5.745, "LDA": 5.091, "PBE0": 5.93, "ωB97M-V": 5.996, "Hartree–Fock": 6.823, "MP2": 5.811, "CCSD(T)": 6.002, "ZBL": 10.06, "Kr–C": 7.216, "Molière": 8.582}, {"distance_Å": 2.0, "r²SCAN": 3.084, "LDA": 2.584, "PBE0": 3.232, "ωB97M-V": 3.274, "Hartree–Fock": 3.91, "MP2": 3.189, "CCSD(T)": 3.302, "ZBL": 5.692, "Kr–C": 3.546, "Molière": 4.026}, {"distance_Å": 2.2, "r²SCAN": 1.729, "LDA": 1.336, "PBE0": 1.842, "ωB97M-V": 1.87, "Hartree–Fock": 2.381, "MP2": 1.835, "CCSD(T)": 1.91, "ZBL": 3.325, "Kr–C": 1.762, "Molière": 1.907}, {"distance_Å": 2.4, "r²SCAN": 0.99, "LDA": 0.675, "PBE0": 1.072, "ωB97M-V": 1.086, "Hartree–Fock": 1.508, "MP2": 1.073, "CCSD(T)": 1.13, "ZBL": 1.991, "Kr–C": 0.883, "Molière": 0.911}, {"distance_Å": 2.6, "r²SCAN": 0.568, "LDA": 0.315, "PBE0": 0.624, "ωB97M-V": 0.626, "Hartree–Fock": 0.972, "MP2": 0.621, "CCSD(T)": 0.669, "ZBL": 1.215, "Kr–C": 0.445, "Molière": 0.438}, {"distance_Å": 2.8, "r²SCAN": 0.322, "LDA": 0.12, "PBE0": 0.358, "ωB97M-V": 0.35, "Hartree–Fock": 0.629, "MP2": 0.348, "CCSD(T)": 0.389, "ZBL": 0.753, "Kr–C": 0.226, "Molière": 0.212}, {"distance_Å": 3.0, "r²SCAN": 0.178, "LDA": 0.018, "PBE0": 0.2, "ωB97M-V": 0.186, "Hartree–Fock": 0.405, "MP2": 0.185, "CCSD(T)": 0.219, "ZBL": 0.472, "Kr–C": 0.115, "Molière": 0.103}, {"distance_Å": 3.25, "r²SCAN": 0.08, "LDA": -0.036, "PBE0": 0.091, "ωB97M-V": 0.074, "Hartree–Fock": 0.232, "MP2": 0.073, "CCSD(T)": 0.098, "ZBL": 0.266, "Kr–C": 0.05, "Molière": 0.042}, {"distance_Å": 3.5, "r²SCAN": 0.032, "LDA": -0.051, "PBE0": 0.037, "ωB97M-V": 0.02, "Hartree–Fock": 0.13, "MP2": 0.018, "CCSD(T)": 0.036, "ZBL": 0.152, "Kr–C": 0.022, "Molière": 0.017}], "closest_approach": {"about": "The turning point of a head-on collision with that energy in the centre-of-mass frame, by interpolating each method's energies.", "values": [{"energy_eV": 1, "distance_Å": {"r²SCAN": 2.396, "LDA": 2.286, "PBE0": 2.426, "ωB97M-V": 2.43, "Hartree–Fock": 2.587, "MP2": 2.426, "CCSD(T)": 2.447, "ZBL": 2.681, "Kr–C": 2.364, "Molière": 2.375}, "formulas'_errors_in_%_of_r²SCAN's_distance": {"ZBL": 11.9, "Kr–C": -1.4, "Molière": -0.9}, "of_the_methods_but_Hartree–Fock": {"spread_in_%_of_r²SCAN's_distance": 6.7, "against_ZBL": "all stop the atoms closer together"}}, {"energy_eV": 3, "distance_Å": {"r²SCAN": 2.009, "LDA": 1.955, "PBE0": 2.026, "ωB97M-V": 2.03, "Hartree–Fock": 2.104, "MP2": 2.021, "CCSD(T)": 2.034, "ZBL": 2.239, "Kr–C": 2.048, "Molière": 2.078}, "formulas'_errors_in_%_of_r²SCAN's_distance": {"ZBL": 11.5, "Kr–C": 1.9, "Molière": 3.4}, "of_the_methods_but_Hartree–Fock": {"spread_in_%_of_r²SCAN's_distance": 3.9, "against_ZBL": "all stop the atoms closer together"}}, {"energy_eV": 10, "distance_Å": {"r²SCAN": 1.636, "LDA": 1.613, "PBE0": 1.642, "ωB97M-V": 1.645, "Hartree–Fock": 1.676, "MP2": 1.636, "CCSD(T)": 1.644, "ZBL": 1.802, "Kr–C": 1.709, "Molière": 1.76}, "formulas'_errors_in_%_of_r²SCAN's_distance": {"ZBL": 10.2, "Kr–C": 4.5, "Molière": 7.6}, "of_the_methods_but_Hartree–Fock": {"spread_in_%_of_r²SCAN's_distance": 2.0, "against_ZBL": "all stop the atoms closer together"}}, {"energy_eV": 30, "distance_Å": {"r²SCAN": 1.339, "LDA": 1.328, "PBE0": 1.341, "ωB97M-V": 1.343, "Hartree–Fock": 1.355, "MP2": 1.338, "CCSD(T)": 1.342, "ZBL": 1.451, "Kr–C": 1.411, "Molière": 1.477}, "formulas'_errors_in_%_of_r²SCAN's_distance": {"ZBL": 8.4, "Kr–C": 5.4, "Molière": 10.3}, "of_the_methods_but_Hartree–Fock": {"spread_in_%_of_r²SCAN's_distance": 1.1, "against_ZBL": "all stop the atoms closer together"}}, {"energy_eV": 100, "distance_Å": {"r²SCAN": 1.041, "LDA": 1.037, "PBE0": 1.041, "ωB97M-V": 1.042, "Hartree–Fock": 1.044, "MP2": 1.04, "CCSD(T)": 1.041, "ZBL": 1.116, "Kr–C": 1.102, "Molière": 1.177}, "formulas'_errors_in_%_of_r²SCAN's_distance": {"ZBL": 7.2, "Kr–C": 5.9, "Molière": 13.1}, "of_the_methods_but_Hartree–Fock": {"spread_in_%_of_r²SCAN's_distance": 0.6, "against_ZBL": "all stop the atoms closer together"}}, {"energy_eV": 300, "distance_Å": {"r²SCAN": 0.811, "LDA": 0.809, "PBE0": 0.811, "ωB97M-V": 0.811, "Hartree–Fock": 0.811, "MP2": 0.811, "CCSD(T)": 0.811, "ZBL": 0.851, "Kr–C": 0.845, "Molière": 0.916}, "formulas'_errors_in_%_of_r²SCAN's_distance": {"ZBL": 5.0, "Kr–C": 4.2, "Molière": 13.1}, "of_the_methods_but_Hartree–Fock": {"spread_in_%_of_r²SCAN's_distance": 0.3, "against_ZBL": "all stop the atoms closer together"}}, {"energy_eV": 1000, "distance_Å": {"r²SCAN": 0.596, "LDA": 0.595, "PBE0": 0.596, "ωB97M-V": 0.596, "Hartree–Fock": 0.596, "MP2": 0.596, "CCSD(T)": 0.596, "ZBL": 0.603, "Kr–C": 0.6, "Molière": 0.652}, "formulas'_errors_in_%_of_r²SCAN's_distance": {"ZBL": 1.2, "Kr–C": 0.8, "Molière": 9.5}, "of_the_methods_but_Hartree–Fock": {"spread_in_%_of_r²SCAN's_distance": 0.3, "against_ZBL": "all stop the atoms closer together"}}, {"energy_eV": 3000, "distance_Å": {"r²SCAN": 0.4139, "LDA": 0.4134, "PBE0": 0.4138, "ωB97M-V": 0.414, "Hartree–Fock": 0.4141, "MP2": 0.4141, "CCSD(T)": 0.4141, "ZBL": 0.4183, "Kr–C": 0.4176, "Molière": 0.4407}, "formulas'_errors_in_%_of_r²SCAN's_distance": {"ZBL": 1.1, "Kr–C": 0.9, "Molière": 6.5}, "of_the_methods_but_Hartree–Fock": {"spread_in_%_of_r²SCAN's_distance": 0.2, "against_ZBL": "all stop the atoms closer together"}}]}, "momentum_transfer_cross_section": {"about": "The classical scattering integral of 1 − cos θ over the impact area, at that energy in the centre-of-mass frame, by our own quadrature. A calculated curve counts only where it's positive, so the pair's attraction is left out. The nuclear stopping is the energy that the moving atom loses to one at rest, integrated over the impact area, and so is that area times half its loss in a head-on collision. It's for the elements' mean masses, and leaves out electronic stopping.", "values": [{"energy_eV": 100, "area_Å²": {"r²SCAN": 3.97, "LDA": 3.93, "PBE0": 3.97, "ωB97M-V": 3.98, "Hartree–Fock": 4.01, "MP2": 3.96, "CCSD(T)": 3.97, "ZBL": 4.59, "Kr–C": 4.45, "Molière": 5.0}, "formulas'_errors_in_%_of_r²SCAN's_area": {"ZBL": 15.6, "Kr–C": 12.2, "Molière": 26.1}, "nuclear_stopping": {"Zn on Kr": {"energy_in_the_laboratory_eV": 178, "eV_Å²": {"r²SCAN": 348.0, "ZBL": 402.0}}, "Kr on Zn": {"energy_in_the_laboratory_eV": 228, "eV_Å²": {"r²SCAN": 446.0, "ZBL": 515.0}}}}, {"energy_eV": 300, "area_Å²": {"r²SCAN": 2.43, "LDA": 2.42, "PBE0": 2.43, "ωB97M-V": 2.44, "Hartree–Fock": 2.44, "MP2": 2.43, "CCSD(T)": 2.43, "ZBL": 2.74, "Kr–C": 2.7, "Molière": 3.14}, "formulas'_errors_in_%_of_r²SCAN's_area": {"ZBL": 12.6, "Kr–C": 10.9, "Molière": 29.2}, "nuclear_stopping": {"Zn on Kr": {"energy_in_the_laboratory_eV": 534, "eV_Å²": {"r²SCAN": 640.0, "ZBL": 720.0}}, "Kr on Zn": {"energy_in_the_laboratory_eV": 685, "eV_Å²": {"r²SCAN": 820.0, "ZBL": 923.0}}}}, {"energy_eV": 1000, "area_Å²": {"r²SCAN": 1.37, "LDA": 1.36, "PBE0": 1.37, "ωB97M-V": 1.37, "Hartree–Fock": 1.37, "MP2": 1.37, "CCSD(T)": 1.37, "ZBL": 1.43, "Kr–C": 1.42, "Molière": 1.68}, "formulas'_errors_in_%_of_r²SCAN's_area": {"ZBL": 4.8, "Kr–C": 3.9, "Molière": 23.3}, "nuclear_stopping": {"Zn on Kr": {"energy_in_the_laboratory_eV": 1780, "eV_Å²": {"r²SCAN": 1200.0, "ZBL": 1260.0}}, "Kr on Zn": {"energy_in_the_laboratory_eV": 2282, "eV_Å²": {"r²SCAN": 1540.0, "ZBL": 1610.0}}}}, {"energy_eV": 3000, "area_Å²": {"r²SCAN": 0.708, "LDA": 0.706, "PBE0": 0.707, "ωB97M-V": 0.708, "Hartree–Fock": 0.708, "MP2": 0.709, "CCSD(T)": 0.709, "ZBL": 0.722, "Kr–C": 0.719, "Molière": 0.829}, "formulas'_errors_in_%_of_r²SCAN's_area": {"ZBL": 2.0, "Kr–C": 1.6, "Molière": 17.1}, "nuclear_stopping": {"Zn on Kr": {"energy_in_the_laboratory_eV": 5341, "eV_Å²": {"r²SCAN": 1860.0, "ZBL": 1900.0}}, "Kr on Zn": {"energy_in_the_laboratory_eV": 6845, "eV_Å²": {"r²SCAN": 2380.0, "ZBL": 2430.0}}}}]}, "electronic_states": {"about": "In r²SCAN. The screening is the energy as a share of the bare nuclei's repulsion. The spin is the excess of electrons with one spin over those with the other, or 2S. Where S² is well over S(S + 1), the determinant mixes several spin states, and its spin needn't be the true ground state's. Other methods' spins are given where their lowest configuration's differs. A dipole is positive if the second atom's end is. The next configuration's energy is over the lowest's, and is given only where one that was run lies within 1 eV. It has to differ in its numbers of σ, π, δ or φ electrons, or of doubly filled orbitals.", "values": [{"distance_Å": 0.25, "screening": 0.176, "electrons": "26 σ, 28 π, 12 δ", "spin": 0, "S²": 0.0, "highest_filled_level_eV": -2.69, "dipole_D": 6.59, "starts_tried": 10}, {"distance_Å": 0.3, "screening": 0.138, "electrons": "28 σ, 26 π, 12 δ", "spin": 2, "S²": 2.01, "highest_filled_level_eV": -3.29, "dipole_D": 4.5, "starts_tried": 12}, {"distance_Å": 0.35, "screening": 0.107, "electrons": "28 σ, 26 π, 12 δ", "spin": 2, "S²": 2.01, "highest_filled_level_eV": -4.07, "dipole_D": 4.4, "starts_tried": 13}, {"distance_Å": 0.4, "screening": 0.0848, "electrons": "28 σ, 26 π, 12 δ", "spin": 2, "S²": 2.01, "highest_filled_level_eV": -5.63, "dipole_D": 3.74, "starts_tried": 17}, {"distance_Å": 0.45, "screening": 0.0686, "electrons": "28 σ, 28 π, 10 δ", "spin": 2, "S²": 2.0, "highest_filled_level_eV": -4.21, "dipole_D": 3.0, "next_configuration_eV": 0.2, "starts_tried": 20}, {"distance_Å": 0.5, "screening": 0.0555, "electrons": "28 σ, 28 π, 10 δ", "spin": 2, "S²": 2.0, "highest_filled_level_eV": -3.54, "dipole_D": 1.85, "next_configuration_eV": 0.69, "starts_tried": 23}, {"distance_Å": 0.6, "screening": 0.0377, "electrons": "28 σ, 29 π, 9 δ", "spin": 2, "S²": 2.05, "highest_filled_level_eV": -2.77, "dipole_D": 2.52, "next_configuration_eV": 0.33, "starts_tried": 25}, {"distance_Å": 0.7, "screening": 0.0251, "electrons": "30 σ, 28 π, 8 δ", "spin": 0, "S²": 0.0, "highest_filled_level_eV": -2.82, "dipole_D": 1.42, "next_configuration_eV": 0.8, "starts_tried": 16}, {"distance_Å": 0.8, "screening": 0.0163, "electrons": "30 σ, 28 π, 8 δ", "spin": 0, "S²": 0.0, "highest_filled_level_eV": -3.04, "dipole_D": 2.08, "starts_tried": 14}, {"distance_Å": 0.9, "screening": 0.011, "electrons": "30 σ, 28 π, 8 δ", "spin": 0, "S²": 0.0, "highest_filled_level_eV": -3.32, "dipole_D": 2.94, "starts_tried": 8}, {"distance_Å": 1.0, "screening": 0.00769, "electrons": "30 σ, 28 π, 8 δ", "spin": 0, "S²": 0.0, "highest_filled_level_eV": -3.5, "dipole_D": 3.59, "starts_tried": 8}, {"distance_Å": 1.1, "screening": 0.0055, "electrons": "30 σ, 28 π, 8 δ", "spin": 0, "S²": 0.0, "highest_filled_level_eV": -3.6, "dipole_D": 4.08, "starts_tried": 8}, {"distance_Å": 1.2, "screening": 0.00399, "electrons": "30 σ, 28 π, 8 δ", "spin": 0, "S²": 0.0, "highest_filled_level_eV": -3.66, "dipole_D": 4.45, "starts_tried": 8}, {"distance_Å": 1.3, "screening": 0.00291, "electrons": "30 σ, 28 π, 8 δ", "spin": 0, "S²": 0.0, "highest_filled_level_eV": -3.7, "dipole_D": 4.72, "starts_tried": 8}, {"distance_Å": 1.4, "screening": 0.00214, "electrons": "30 σ, 28 π, 8 δ", "spin": 0, "S²": 0.0, "highest_filled_level_eV": -3.75, "dipole_D": 4.89, "starts_tried": 8}, {"distance_Å": 1.5, "screening": 0.00157, "electrons": "30 σ, 28 π, 8 δ", "spin": 0, "S²": 0.0, "highest_filled_level_eV": -3.81, "dipole_D": 4.97, "starts_tried": 7}, {"distance_Å": 1.6, "screening": 0.00117, "electrons": "30 σ, 28 π, 8 δ", "spin": 0, "S²": 0.0, "highest_filled_level_eV": -3.88, "dipole_D": 4.95, "starts_tried": 7}, {"distance_Å": 1.8, "screening": 0.000665, "electrons": "30 σ, 28 π, 8 δ", "spin": 0, "S²": 0.0, "highest_filled_level_eV": -4.11, "dipole_D": 4.64, "starts_tried": 7}, {"distance_Å": 2.0, "screening": 0.000397, "electrons": "30 σ, 28 π, 8 δ", "spin": 0, "S²": 0.0, "highest_filled_level_eV": -4.42, "dipole_D": 4.04, "starts_tried": 7}, {"distance_Å": 2.2, "screening": 0.000245, "electrons": "30 σ, 28 π, 8 δ", "spin": 0, "S²": 0.0, "highest_filled_level_eV": -4.76, "dipole_D": 3.31, "starts_tried": 6}, {"distance_Å": 2.4, "screening": 0.000153, "electrons": "30 σ, 28 π, 8 δ", "spin": 0, "S²": 0.0, "highest_filled_level_eV": -5.1, "dipole_D": 2.58, "starts_tried": 5}, {"distance_Å": 2.6, "screening": 9.5e-05, "electrons": "30 σ, 28 π, 8 δ", "spin": 0, "S²": 0.0, "highest_filled_level_eV": -5.39, "dipole_D": 1.93, "starts_tried": 5}, {"distance_Å": 2.8, "screening": 5.8e-05, "electrons": "30 σ, 28 π, 8 δ", "spin": 0, "S²": 0.0, "highest_filled_level_eV": -5.63, "dipole_D": 1.39, "starts_tried": 5}, {"distance_Å": 3.0, "screening": 3.43e-05, "electrons": "30 σ, 28 π, 8 δ", "spin": 0, "S²": 0.0, "highest_filled_level_eV": -5.82, "dipole_D": 0.97, "starts_tried": 5}, {"distance_Å": 3.25, "screening": 1.66e-05, "electrons": "30 σ, 28 π, 8 δ", "spin": 0, "S²": 0.0, "highest_filled_level_eV": -5.98, "dipole_D": 0.6, "starts_tried": 5}, {"distance_Å": 3.5, "screening": 7.1e-06, "electrons": "30 σ, 28 π, 8 δ", "spin": 0, "S²": 0.0, "highest_filled_level_eV": -6.09, "dipole_D": 0.35, "starts_tried": 5}]}, "convergence_with_the_basis": [{"distance_Å": 0.4, "r²SCAN_eV": {"double_zeta": 3343.5, "triple_zeta": 3296.9, "quadruple_zeta": 3293.9}, "triple_over_quadruple_in_%": 0.1}, {"distance_Å": 0.8, "r²SCAN_eV": {"double_zeta": 319.3, "triple_zeta": 317.3, "quadruple_zeta": 316.9}, "triple_over_quadruple_in_%": 0.1}, {"distance_Å": 1.3, "r²SCAN_eV": {"double_zeta": 35.25, "triple_zeta": 34.86, "quadruple_zeta": 34.78}, "triple_over_quadruple_in_%": 0.2}, {"distance_Å": 2.0, "r²SCAN_eV": {"double_zeta": 3.14, "triple_zeta": 3.084, "quadruple_zeta": 3.066}, "triple_over_quadruple_in_%": 0.6}], "against_VASP": {"about": "How close VASP's PAW files can come. These are other runs than those above: r²SCAN without spin and with Fermi smearing of 0.3 eV, for the pair and its atoms, so that both codes treat spin and occupations alike. The values are free energies. VASP had its PBE-made files, a cubic box of 11 Å and the stated cutoff. Its error is against PySCF with all electrons, and includes those of its frozen cores, its overlapping spheres, its cutoff and its box, and that of PySCF's basis. The box's reached 3.5% in tests with Cs, at 3 eV. VASP's error is given as a percentage only where the all-electron repulsion is over 3 eV. A null is a run that didn't converge or finish, as VASP's may not where its spheres overlap far.", "values": [{"distance_Å": 0.9, "all_electrons_eV": 190.2, "VASP_eV": {"Zn and Kr at 400 eV": 206.2, "Zn_sv_GW and Kr_GW at 900 eV": 144.4}, "error_in_%": {"Zn and Kr at 400 eV": 8.4, "Zn_sv_GW and Kr_GW at 900 eV": -24.1}}, {"distance_Å": 1.0, "all_electrons_eV": 119.6, "VASP_eV": {"Zn and Kr at 400 eV": 139.1, "Zn_sv_GW and Kr_GW at 900 eV": 90.49}, "error_in_%": {"Zn and Kr at 400 eV": 16.4, "Zn_sv_GW and Kr_GW at 900 eV": -24.3}}, {"distance_Å": 1.1, "all_electrons_eV": 77.79, "VASP_eV": {"Zn and Kr at 400 eV": 92.67, "Zn_sv_GW and Kr_GW at 900 eV": 61.83}, "error_in_%": {"Zn and Kr at 400 eV": 19.1, "Zn_sv_GW and Kr_GW at 900 eV": -20.5}}, {"distance_Å": 1.2, "all_electrons_eV": 51.72, "VASP_eV": {"Zn and Kr at 400 eV": 61.06, "Zn_sv_GW and Kr_GW at 900 eV": 44.95}, "error_in_%": {"Zn and Kr at 400 eV": 18.1, "Zn_sv_GW and Kr_GW at 900 eV": -13.1}}, {"distance_Å": 1.3, "all_electrons_eV": 34.85, "VASP_eV": {"Zn and Kr at 400 eV": 40.05, "Zn_sv_GW and Kr_GW at 900 eV": 33.22}, "error_in_%": {"Zn and Kr at 400 eV": 14.9, "Zn_sv_GW and Kr_GW at 900 eV": -4.7}}, {"distance_Å": 1.4, "all_electrons_eV": 23.71, "VASP_eV": {"Zn and Kr at 400 eV": 26.39, "Zn_sv_GW and Kr_GW at 900 eV": 24.17}, "error_in_%": {"Zn and Kr at 400 eV": 11.3, "Zn_sv_GW and Kr_GW at 900 eV": 2.0}}, {"distance_Å": 1.5, "all_electrons_eV": 16.29, "VASP_eV": {"Zn and Kr at 400 eV": 17.63, "Zn_sv_GW and Kr_GW at 900 eV": 17.15}, "error_in_%": {"Zn and Kr at 400 eV": 8.2, "Zn_sv_GW and Kr_GW at 900 eV": 5.2}}, {"distance_Å": 1.6, "all_electrons_eV": 11.34, "VASP_eV": {"Zn and Kr at 400 eV": 12.02, "Zn_sv_GW and Kr_GW at 900 eV": 11.94}, "error_in_%": {"Zn and Kr at 400 eV": 6.0, "Zn_sv_GW and Kr_GW at 900 eV": 5.3}}, {"distance_Å": 1.8, "all_electrons_eV": 5.737, "VASP_eV": {"Zn and Kr at 400 eV": 5.96, "Zn_sv_GW and Kr_GW at 900 eV": 5.836}, "error_in_%": {"Zn and Kr at 400 eV": 3.9, "Zn_sv_GW and Kr_GW at 900 eV": 1.7}}, {"distance_Å": 2.0, "all_electrons_eV": 3.08, "VASP_eV": {"Zn and Kr at 400 eV": 3.158, "Zn_sv_GW and Kr_GW at 900 eV": 3.087}, "error_in_%": {"Zn and Kr at 400 eV": 2.5, "Zn_sv_GW and Kr_GW at 900 eV": 0.2}}, {"distance_Å": 2.2, "all_electrons_eV": 1.727, "VASP_eV": {"Zn and Kr at 400 eV": 1.756, "Zn_sv_GW and Kr_GW at 900 eV": 1.724}}]}, "run_times": ["a free atom's levels in PySCF, in r²SCAN and then Hartree–Fock, to choose its frozen core, 2 runs (1 atoms): 3 s each on 16 vCPUs (AMD EPYC, Intel Xeon).", "all-electron runs of a free atom in PySCF: a search of its configurations in r²SCAN, and then LDA, PBE0, ωB97M-V, Hartree–Fock, MP2 and CCSD(T), 2 runs (1 atoms): 11 to 44 s each on 16 vCPUs (AMD EPYC, Intel Xeon).", "all-electron runs of the pair at each distance in PySCF: a search of its configurations in r²SCAN, and then LDA, PBE0, ωB97M-V, Hartree–Fock, MP2 and CCSD(T) (2 atoms): 1,526 s on 32 vCPUs (AMD EPYC).", "a search of the pair's configurations, in all-electron Hartree–Fock in PySCF (2 atoms): 290 s on 16 vCPUs (AMD EPYC).", "all-electron r²SCAN single points without spin in PySCF, of the pair and its atoms (2 atoms): 93 s on 16 vCPUs (Intel Xeon)."]}